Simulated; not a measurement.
{"formula": "C8H11FN6O7", "space_group": "Cc", "property": "orbital make-up of the electronic states", "method": {"name": "r²SCAN+rVV10, with Löwdin's projections of the states", "program": "our DFT code", "known_error": "In our tests on 61 crystals, our DFT code and VASP agreed within 0.05 eV on a centre and 1 point on a share nine times in ten, but another choice of orbitals often changes a share by 10 to 60% of itself, and typically moves a centre by 0.1 eV, or by 0.3 for an early metal's d and 0.7 for a metal's p."}, "notes": ["Our DFT code projects the states on free atoms' orbitals, made orthogonal by Löwdin's method, and our own script averages over energy, so counts and shares are approximate.", "A shell's centre is the mean energy of the middle 80% of its filled states, over all its element's atoms, and its marks are the means around their 10% and 90% points. Its count includes its share of the bonds, so a formally empty shell has one too.", "Energies are from the valence-band top, and states are counted down to −12 eV. A shell may have gaps between its marks, so its centre is a mean and needn't be a level. Weight in a distant band can pull a mark far out, and the centre too.", "The shares of the highest filled and the lowest empty state are means over any states that are degenerate with them. Those within 0.3 eV can differ, since a flatter band nearby can outweigh that state.", "The rest of the states lies in shells that aren't named, such as most elements' outer s, or in no orbital, as between the atoms.", "The remaining notes are on the crystal's structure and ground state.", "In a crystal of molecules, the gap in r²SCAN+rVV10 was typically 35 to 45% narrower than by G₀W₀ in our tests."], "caution": "Some of these results are doubtful; see the notes after them.", "structure": {"cell": {"a": 9.589, "b": 27.719, "c": 4.686, "beta": 110.09}, "sites": [["C", "4a", 0, 0.0677, 0], ["C", "4a", 0.037, 0.152, 0.9634], ["C", "4a", 0.1004, 0.0682, 0.2846], ["C", "4a", 0.1232, 0.2845, 0.1992], ["C", "4a", 0.1481, 0.3316, 0.2979], ["C", "4a", 0.173, 0.112, 0.4128], ["C", "4a", 0.2439, 0.3413, 0.6057], ["C", "4a", 0.2868, 0.2539, 0.669], ["H", "4a", 0.0488, 0.2758, -0.0275], ["H", "4a", 0.1706, 0.2111, 0.3069], ["H", "4a", 0.224, 0.4423, 0.662], ["H", "4a", 0.2094, 0.4936, 0.5084], ["H", "4a", 0.3071, 0.0832, 0.82], ["H", "4a", 0.3135, 0.1465, 0.7749], ["H", "4a", 0.3841, 0.306, 0.9891], ["H", "4a", 0.3761, 0.0101, 0.1833], ["H", "4a", 0.3953, 0.3897, 0.1211], ["H", "4a", 0.4396, 0.4644, 0.3944], ["H", "4a", 0.5022, 0.0307, 0.0883], ["O", "4a", 0.1055, 0.4113, 0.1658], ["O", "4a", 0.21, 0.4766, 0.6929], ["O", "4a", 0.2746, 0.3808, 0.7356], ["O", "4a", 0.3495, 0.22, 0.8277], ["O", "4a", 0.3943, 0.0269, 0.0149], ["O", "4a", 0.4877, 0.1431, 0.3388], ["O", "4a", 0.5029, 0.3094, 0.3152], ["N", "4a", 0.0755, 0.369, 0.0887], ["N", "4a", 0.1361, 0.1523, 0.2465], ["N", "4a", 0.1899, 0.2478, 0.3748], ["N", "4a", 0.2709, 0.1137, 0.6922], ["N", "4a", 0.3066, 0.3006, 0.7673], ["N", "4a", 0.4706, 0.3907, 0.3388], ["F", "4a", 0.129, 0.0284, 0.4582]], "relaxed_in": "r²SCAN+rVV10", "starting_structure": "a measured one from the Crystallography Open Database"}, "values": {"filled_shells": {"C 2p": {"electrons_per_atom": 2.1, "centre_eV": -6.11, "lower_mark_eV": -10.1, "upper_mark_eV": -1.6}, "H 1s": {"electrons_per_atom": 0.5, "centre_eV": -7.13, "lower_mark_eV": -9.9, "upper_mark_eV": -4.6}, "O 2p": {"electrons_per_atom": 4.7, "centre_eV": -3.38, "lower_mark_eV": -7.6, "upper_mark_eV": -1.1}, "N 2p": {"electrons_per_atom": 3.4, "centre_eV": -5.61, "lower_mark_eV": -10.3, "upper_mark_eV": -0.9}, "F 2p": {"electrons_per_atom": 5.2, "centre_eV": -6.01, "lower_mark_eV": -9.2, "upper_mark_eV": -3.3}}, "shares_within_0.3_eV_of_the_valence_band_top_percent": {"C 2p": 41, "N 2p": 34, "O 2p": 15, "F 2p": 9, "the rest": 1}, "shares_within_0.3_eV_of_the_conduction_band_bottom_percent": {"O 2p": 41, "N 2p": 29, "C 2p": 27, "the rest": 3}, "shares_of_the_highest_filled_state_percent": {"C 2p": 42, "N 2p": 29, "O 2p": 18, "F 2p": 9, "the rest": 1}, "shares_of_the_lowest_empty_state_percent": {"O 2p": 39, "C 2p": 29, "N 2p": 28, "the rest": 3}}, "ground_state": {"method": "r²SCAN+rVV10", "program": "our DFT code", "energy_above_hull_meV_per_atom": 228, "magnetic_order": "none"}, "notes_on_the_results": {"notes": ["What a shell has below the lowest energy that is counted, as in the 2s bands of N, O and F, is left out, so its count can be short. That limit may run through a band here, so the marks and centres of C 2p and N 2p may depend on it.", "The remaining notes are on the crystal's structure and ground state.", "Its volume ends 8% smaller and its cell's a ends 6% shorter than in the measured structure from which it began. The calculation leaves out thermal and zero-point expansion."]}, "run_times": {"this_property": ["Our DFT code, r²SCAN+rVV10 single point with density of states (66 atoms, 6×6×6 k-mesh, 12×12×12 k-mesh for the density of states): 11 min on 16 vCPUs (AMD EPYC)."]}}